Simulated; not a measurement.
{"formula": "BaFe(AsO4)2", "space_group": "C2/m", "property": "phonon spectrum", "method": {"name": "harmonic phonons by finite displacements in r²SCAN+U", "program": "Our DFT code for the forces and phonopy 4.13 for the dynamical matrices, with our own scripts for the force constants, their interpolation and the sums", "known_error": "In our tests of r²SCAN, 11 of 136 crystals with a measured structure had an imaginary mode, and in 7 crystals whose lowest mode was at 20i to 73i cm⁻¹, VASP's lay within 9 cm⁻¹ of it. Those tests had phonopy's usual interpolation, and not this one, which hasn't been tested against measurement. It's least sure for the softest sound waves, which it can make too stiff or too soft, above all in layers, chains or molecules."}, "notes": ["The force constants are from frozen waves at 8 distinct wavevectors, on a superlattice that is at least 9 Å across.", "Its magnetic state has less symmetry than its space group, as has any distortion that comes with it, which can split modes, and where it makes two kinds of one named point, the softer is listed.", "The LO–TO splitting is from Born charges and ε∞ found by perturbation theory in our DFT code with PBEsol+U, on the crystal as relaxed in PBEsol+U, with a U of 3.5 eV on Fe, so the longitudinal modes and the highest frequency are less sure than the rest.", "The optical frequencies at Γ are without the shift of the longitudinal modes.", "The zone's boundary is listed only where a wave doubles the cell.", "A negative frequency is an imaginary one.", "Wavevectors q are in the reciprocal axes of the conventional cell.", "The remaining notes are on the crystal's structure and ground state.", "In our tests on oxides, the gap in r²SCAN with a U missed measured ones by 0.5 eV on average, and was about as often too wide as too narrow.", "r²SCAN+U can choose the wrong magnetic order, or give one to a crystal that really has none."], "caution": "Some of these results are doubtful; see the notes after them.", "values": {"has_imaginary_modes": true, "most_imaginary_frequency_cm-1": -78, "most_imaginary_at": "q = (1, 0, 0)", "highest_frequency_cm-1": 893, "optical_frequencies_at_gamma_cm-1": [60, 66, 78, 104, 135, 138, 140, 185, 205, 212, 212, 255, 264, 305, 317, 328, 344, 354, 354, 365, 395, 416, 436, 498, 514, 672, 754, 754, 763, 831, 847, 863, 888], "highest_longitudinal_frequency_at_gamma_cm-1": 893, "frequencies_at_zone_boundary_cm-1": {"q = (1, 0, 0)": [-78, 50, 65, 98, 104, 109, 125, 134, 141, 160, 182, 206, 222, 243, 249, 251, 253, 279, 287, 336, 348, 370, 377, 428, 434, 444, 490, 550, 672, 739, 755, 823, 843, 849, 865, 871], "q = (0, 0, 1/2)": [-64, 22, 52, 56, 60, 88, 102, 114, 145, 166, 177, 207, 211, 236, 264, 267, 281, 328, 329, 350, 352, 354, 362, 394, 420, 461, 497, 531, 672, 754, 756, 763, 846, 854, 889, 890], "q = (1, 0, 1/2)": [-47, -19, 86, 99, 100, 119, 125, 129, 140, 146, 183, 212, 222, 242, 248, 250, 255, 265, 290, 341, 355, 368, 377, 420, 437, 457, 477, 554, 672, 739, 755, 820, 843, 850, 866, 872], "q = (1/2, 1/2, 0)": [38, 59, 76, 91, 102, 112, 142, 147, 154, 187, 214, 228, 234, 236, 250, 253, 259, 304, 308, 342, 343, 368, 389, 422, 435, 441, 468, 533, 739, 740, 789, 813, 836, 861, 867, 871], "q = (1/2, 1/2, 1/2)": [62, 72, 73, 93, 100, 111, 138, 144, 150, 189, 213, 223, 234, 243, 246, 256, 257, 302, 302, 339, 342, 370, 393, 416, 431, 446, 474, 532, 740, 741, 791, 817, 830, 855, 871, 875]}, "dispersion_cm-1": {"(ζ, 0, 0)": {"ζ = 0": [0, 0, 0, 60, 66, 81, 104, 135, 138, 140, 185, 205, 212, 217, 264, 282, 305, 317, 328, 354, 354, 363, 365, 395, 416, 456, 498, 517, 672, 754, 763, 831, 847, 847, 877, 888], "ζ = 1/2*": [-35, 51, 54, 82, 88, 102, 109, 127, 140, 151, 174, 208, 221, 238, 251, 259, 275, 297, 320, 322, 364, 369, 376, 416, 427, 447, 481, 544, 675, 751, 754, 835, 847, 849, 866, 881], "ζ = 1": [-78, 50, 65, 98, 104, 109, 125, 134, 141, 160, 182, 206, 222, 243, 249, 251, 253, 279, 287, 336, 348, 370, 377, 428, 434, 444, 490, 550, 672, 739, 755, 823, 843, 849, 865, 871]}, "(0, ζ, 0)": {"ζ = 0": [0, 0, 0, 66, 76, 78, 104, 135, 138, 142, 185, 205, 212, 212, 255, 305, 317, 323, 344, 354, 354, 358, 365, 395, 417, 436, 498, 514, 672, 754, 763, 831, 847, 850, 863, 888], "ζ = 1/2*": [40, 64, 71, 99, 104, 120, 128, 143, 166, 188, 204, 219, 224, 238, 241, 263, 287, 296, 317, 332, 348, 352, 402, 424, 425, 435, 483, 529, 723, 754, 786, 810, 831, 865, 866, 874], "ζ = 1": [-78, 50, 65, 98, 104, 109, 125, 134, 141, 160, 182, 206, 222, 243, 249, 251, 253, 279, 287, 336, 348, 370, 377, 428, 434, 444, 490, 550, 672, 739, 755, 823, 843, 849, 865, 871]}, "(0, 0, ζ)": {"ζ = 0": [0, 0, 0, 60, 66, 78, 104, 138, 140, 164, 185, 205, 212, 213, 257, 264, 305, 326, 328, 344, 354, 354, 365, 395, 416, 462, 498, 530, 672, 754, 756, 763, 847, 854, 888, 890], "ζ = 1/4*": [-35, 31, 40, 51, 57, 73, 110, 126, 143, 166, 179, 206, 211, 226, 259, 265, 295, 328, 328, 347, 353, 354, 364, 395, 418, 462, 498, 531, 672, 754, 756, 763, 846, 854, 888, 890], "ζ = 1/2": [-64, 22, 52, 56, 60, 88, 102, 114, 145, 166, 177, 207, 211, 236, 264, 267, 281, 328, 329, 350, 352, 354, 362, 394, 420, 461, 497, 531, 672, 754, 756, 763, 846, 854, 889, 890]}}, "density_of_states": {"bin_width_cm-1": 50, "percent_of_modes": [3, 10, 11, 6, 11, 8, 8, 7, 8, 3, 3, 0, 0, 1, 3, 4, 6, 8], "percent_imaginary": 0.5}, "mean_frequency_cm-1": null, "zero_point_energy_meV_per_atom": null, "vibrational_entropy_J_per_K_mol_atoms": null, "isochoric_heat_capacity_J_per_K_mol_atoms": null}, "structure": {"cell": {"a": 7.966, "b": 5.458, "c": 7.868, "beta": 96.43}, "sites": [["Ba", "2a", 0, 0, 0], ["Fe", "2c", 0, 0, 0.5], ["As", "4i", 0.3781, 0, 0.7026], ["O", "4i", 0.2302, 0, 0.5268], ["O", "4i", 0.3148, 0, 0.8967], ["O", "8j", 0.0009, 0.247, 0.3134]], "relaxed_in": "r²SCAN+U (U = 2.5 eV on Fe)", "starting_structure": "a calculated one, made by putting other elements into a structure from the Materials Project or the Crystallography Open Database and relaxing it with the learned potential PET-OMat"}, "ground_state": {"method": "r²SCAN+U", "program": "our DFT code", "energy_above_hull_meV_per_atom": 65, "magnetic_order": "antiferromagnetic"}, "notes_on_the_results": {"notes": ["For the interpolation, each force constant, apart from the dipoles' part, which is summed by Ewald's method, is shared among its pair's periodic images, with weights that fall as the seventh power of their distance, and the shares are then adjusted to meet Born and Huang's conditions of rotational invariance and zero stress. That leaves the modes at the superlattice's own wavevectors as they were calculated.", "There are imaginary modes at 3 of the 8 wavevectors that were calculated. The lowest calculated mode is 78i cm⁻¹ at the zone-boundary point q = (1, 0, 0). It has 84% of its kinetic energy on O and 16% on As, and moves the atoms mostly along b. O moves furthest. So the crystal would distort at 0 K, unless zero-point motion prevents it. Heat can make such a structure stable, which harmonic phonons can't show.", "The sums over the modes don't count as values, since they need every mode to be real. With every imaginary mode, which is 0.5% of all, taken as a real one of the same size, the sums over the zone give a mean frequency of 375 cm⁻¹, a zero-point energy of 69.8 meV per atom, and at 298 K an entropy of 21.5 and a heat capacity of 18.6 J/(K·mol of atoms). The lowest gap in the spectrum runs from 506 to 514 cm⁻¹.", "The forces are those of its calculated antiferromagnetic order at 0 K.", "The dispersion's lines are in the reciprocal axes of the conventional cell, and run from Γ up to the wave that doubles the primitive cell. A point with * is interpolated, which is least sure for the lowest branches, and can make a real mode imaginary, or an imaginary one real. At ζ = 0 the longitudinal modes have their shift for that direction. On a superlattice under 10 Å across, a low mode with * can be off by half or more, as one was in our test of HfVGe. The moments make some equivalent directions unlike. Each line is only one of those, and its indices don't say which."]}, "run_times": {"this_property": ["Our DFT code, r²SCAN+U single point, 178 runs (spin-polarised): from 26 s (24 atoms, 192 k-points) to 2.6 min (48 atoms, 96 k-points) on 16 vCPUs (AMD EPYC), summing to 3.5 h.", "Our DFT code, PBEsol+U single point, 4 runs (24 atoms, spin-polarised): from 9 s (32 k-points) to 37 s (128 k-points) on 16 vCPUs (AMD EPYC), summing to 73 s.", "Our DFT code, PBEsol+U single point, 2 runs (24 atoms, 16 k-points, spin-polarised, light settings): 13 to 14 s each on 4 vCPUs (AMD EPYC).", "Our DFT code, PBEsol+U search for the lowest filling of the orbitals, 2 runs (24 atoms, 12 k-points, spin-polarised, light settings): 10 s each on 4 vCPUs (AMD EPYC).", "Our DFT code, PBEsol+U relaxation (24 atoms, 60 k-points, spin-polarised, 11 steps): 41 s on 16 vCPUs (AMD EPYC).", "Our DFT code, PBEsol+U single point with band energies, 3 runs (24 atoms, 112 k-points, spin-polarised): from 20 s (bands at 81 k-points) to 50 s (bands at 209 k-points) on 16 vCPUs (AMD EPYC), summing to 91 s.", "Our DFT code, PBEsol+U DFPT permittivity and Born charges with their ground state (24 atoms, 112 k-points, further k-points of its own for the field's response, spin-polarised): 2.3 min on 16 vCPUs (AMD EPYC).", "phonopy, phonon spectrum and thermal properties from given force constants (12 atoms): 5 s on 4 vCPUs (AMD EPYC).", "phonopy, phonon spectrum and thermal properties from given force constants (12 atoms): 56 s on 1 vCPU (Intel Xeon).", "phonopy, phonon density of states from given force constants (12 atoms): 20 s on 1 vCPU (Intel Xeon).", "phonopy, phonon dispersion from given force constants (12 atoms): 1 s on 1 vCPU (Intel Xeon).", "Together these used 58 vCPU-hours."]}}